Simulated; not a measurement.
{"formula": "K2Te", "space_group": "Fm-3m", "property": "point defect", "of": {"defect": "interstitial Li"}, "method": {"name": "HSE06 supercell at one k-point, with the atoms held where r²SCAN+rVV10 left them after a search in PBEsol, and corrected for its size", "program": "VASP 6.6.1, with our DFT code for the band gap and the permittivities, and pydefect 0.10.1 for the correction"}, "notes": ["Charges from +1 to −1 were calculated, in a supercell of 48 atoms whose images lie 14.1 Å apart. There, at one mean-value k-point, away from Γ, VASP relaxed nine defect structures with PBEsol, and then, with r²SCAN+rVV10, the best at each charge that the defect held. A relaxation stops, often at its first step in the second functional, once it is predicted to gain under 4 meV more in the first or 8 meV in the second, and that gain is counted. One that runs out of steps may have up to 50 meV left. The size correction (after Kumagai and Oba) uses a static permittivity of 5.4.", "Only the nearest neighbours are listed, so longer bonds may be left out.", "The remaining notes are on the crystal's structure and ground state.", "The gap in r²SCAN+rVV10 is typically 20 to 30% too narrow, by our tests.", "With spin–orbit coupling a gap in r²SCAN+rVV10 is usually too narrow, so it needn't be nearer the real one than the gap without."], "caution": "Some of these results are doubtful; see the notes after them.", "structure": {"cell": {"a": 8.12}, "sites": [["K", "8c", 0.25, 0.25, 0.25], ["Te", "4a", 0, 0, 0]], "relaxed_in": "r²SCAN+rVV10", "starting_structure": "a measured one from the Crystallography Open Database"}, "values": {"host_band_gap_eV": 2.99, "stable_charges": [1, 0], "transition_levels": [{"charges": "+1/0", "above_valence_band_eV": null, "below_conduction_band_eV": null}]}, "ground_state": {"method": "r²SCAN+rVV10", "program": "our DFT code", "energy_above_hull_meV_per_atom": 0, "magnetic_order": "none"}, "notes_on_the_results": {"notes": ["VASP then ran HSE06 on three of the defect's structures and on the perfect cell, with the atoms held. Those are the states that were stable in r²SCAN or might become so, and the hybrid hasn't tested any other charge. The valence-band top is the perfect cell's highest level, moved by r²SCAN's step from its k-point to the true top, and the gap of 3.0 eV is HSE06's by our DFT code. These values leave out spin–orbit coupling, which narrows the ground state's gap by 0.21 eV.", "A carrier that is widely spread in r²SCAN isn't shown to be localised in the hybrid. In so small a cell its exchange with itself and the size correction then make its level too deep, so that isn't settled.", "As the Fermi level rises through the gap, the defect's charge goes from +1 to 0. (+1/0) isn't settled, and came out 2.71 eV above the valence-band top and 0.28 eV below the conduction-band bottom. No negative state was found to be stable in the gap (though the crossing (0/−1) lies only 0.34 eV inside the conduction band).", "Counting from the valence-band top, the study from r²SCAN+rVV10's energies, in the same gap, has (+1/0) not settled.", "At a charge of +1, it has 1 K at 2.81 Å and 3 Te at 2.97 to 3.22 Å. At a charge of 0, with one unpaired electron, it has 2 K at 2.87 to 3.42 Å and 3 Te at 3.07 to 3.31 Å.", "At a charge of 0 the structure wasn't relaxed in the hybrid, and may spread the electron too far in so polar a crystal, so its level may be deeper.", "HSE06 often makes so wide a gap too narrow, by a few tenths of an eV or, in the widest, by over 2 eV, so levels may lie further from one edge or both than is given, and one just inside the true gap may be missed.", "Another form of this crystal is 1 meV per atom lower, so this one may be unstable to a distortion that this supercell can't hold."], "on_the_method": {"known_error": "This sort of defect wasn't checked systematically, but donors' levels deeper than 0.1 eV were 0.3 eV from measured ones on average, and anion vacancies' 0.5 eV."}}, "run_times": {"this_property": ["Our DFT code, r²SCAN single point, 2 runs (3 atoms): 4 s (4×4×4 k-mesh) and 4 s (7×7×7 k-mesh) on 4 vCPUs (AMD EPYC).", "Our DFT code, r²SCAN single point with band energies, 2 runs (3 atoms, 4×4×4 k-mesh): 3 s (bands at 12 k-points) and 4 s (bands at 33 k-points) on 4 vCPUs (AMD EPYC).", "Our DFT code, HSE06 single point with band energies (3 atoms, 4×4×4 k-mesh, bands at 1 k-point): 10 s on 16 vCPUs (AMD EPYC).", "Our DFT code, r²SCAN single point with band energies (3 atoms, 5×5×5 k-mesh, bands at 4 k-points): 5 s on 4 vCPUs (AMD EPYC).", "Our DFT code, r²SCAN DFPT Γ-point phonons, permittivity and Born charges with their ground state (3 atoms, 5×5×5 k-mesh, further k-points of its own for the field's response): 17 s on 4 vCPUs (AMD EPYC).", "pydefect, finite-size charge corrections, 14 runs: 1 to 3 s each on 4 vCPUs, summing to 27 s.", "Its runs, timed or not, include those on the perfect crystal, and the semilocal search for the defect's structures."]}}